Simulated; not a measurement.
{"formula": "In4Se3", "space_group": "Pnnm", "property": "relaxed structure and ground state", "method": {"name": "PBE", "program": "dft", "in_general": "The crystal is relaxed with density functional theory in a plane-wave PAW code, using PBE, a GGA functional, with spin. DFT starts from a learned potential's guess (PET-MAD or PET-OMat) where that lies near the starting structure, and from the starting structure too where the guess goes far. A few collinear magnetic orders are tried wherever a moment survives, and the relaxation keeps the starting symmetry unless such an order lowers it. All this is at 0 K, for perfectly ordered crystals, without zero-point energy, spin–orbit coupling, a Hubbard U or long-range dispersion forces."}, "values": {"volume_Å3_per_atom": 29.37, "density_g_per_cm3": 5.62, "formation_energy_eV_per_atom": -0.432, "band_gap_eV": 0.17, "least_direct_gap_eV": 0.17, "magnetic_order": "none"}, "structure": {"cell": {"a": 12.556, "b": 15.687, "c": 4.175}, "sites": [["In", "4g", 0.0241, 0.1867, 0], ["In", "4g", 0.1078, 0.4242, 0], ["In", "4g", 0.1448, 0.035, 0], ["In", "4g", 0.1629, 0.7101, 0], ["Se", "4g", 0.3459, 0.4282, 0], ["Se", "4g", 0.3491, 0.0978, 0], ["Se", "4g", 0.363, 0.7705, 0]], "relaxed_in": "PBE", "starting_structure": "a calculated one from the Materials Project", "before_relaxation": {"space_group": "Pnnm", "cell": {"a": 12.485, "b": 15.579, "c": 4.115}, "sites": [["In", "4g", 0.0263, 0.188, 0], ["In", "4g", 0.1069, 0.4247, 0], ["In", "4g", 0.1439, 0.0361, 0], ["In", "4g", 0.1603, 0.7108, 0], ["Se", "4g", 0.343, 0.4293, 0], ["Se", "4g", 0.3472, 0.0988, 0], ["Se", "4g", 0.3599, 0.7705, 0]]}}, "notes_on_the_results": {"notes": ["Relaxed In₄Se₃: space group Pnnm, 28 atoms in the primitive cell, 29.37 Å³ per atom, 5.62 g/cm³", "Neighbours: In1 has 2 In at 2.82 and 2.85 Å and 2 Se at 2.85 Å [2 more Se at 3.55 Å]. In2 has 5 Se (1 at 2.99, 2 at 3.21 and 2 at 3.47 Å) and 1 In at 3.60 Å [2 more Se at 3.88 Å]. In3 and In4 have 3 Se at 2.68 to 2.75 Å and 1 In at 2.82 to 2.85 Å [InSe₃, with angles of 99, 101, 102 and 106°]. Se1 has 3 In (2 at 2.68 and 1 at 2.99 Å). Se2 has 5 In (2 at 2.74, 1 at 2.75 and 2 at 3.47 Å). Se3 has 5 In (1 at 2.68, 2 at 2.85 and 2 at 3.21 Å).", "Formation energy: −0.432 eV per atom, from tetragonal In (space group I4/mmm) and trigonal Se (space group P3_121).", "Magnetism: no moments survive from a start with parallel spins.", "Band gap (PBE): 0.17 eV, direct, at a point near k = (0, 0.07, 0). Here k is in the reciprocal axes of the conventional cell."]}, "run_times": {"this_calculation": ["PBE single point, 3 runs (28 atoms): from 11 s (20 k-points, light settings) to 49 s (12 k-points, spin-polarised) on 4 vCPUs (AMD EPYC), summing to 80 s.", "PBE relaxation, 2 runs (28 atoms): 35 s (24 k-points, 9 steps) and 35 s (60 k-points, 2 steps) on 16 vCPUs (AMD EPYC).", "PBE single point with band energies, 3 runs (28 atoms, 32 k-points): from 16 s (bands at 21 k-points) to 62 s (bands at 70 k-points) on 16 vCPUs (AMD EPYC), summing to 99 s.", "PBE single point with band energies, 2 runs (28 atoms, 32 k-points): 23 s (bands at 4 k-points) and 26 s (bands at 7 k-points) on 4 vCPUs (AMD EPYC).", "Together these used 54 vCPU-minutes."]}}